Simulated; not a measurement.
{"formula": "Sr3Ca7Ag4", "space_group": "C2/m", "property": "plasma frequency and Fermi velocity", "method": {"name": "r²SCAN", "program": "The DFT code and BoltzTraP2 26.3.1", "known_error": "In our tests on 28 metals, its plasma frequencies missed the measured ones by 13% in the median and were mostly too high, most of all in the magnets Fe and FeSn, at 1.7 and 2.6 times the measured."}, "notes": ["BoltzTraP2 interpolated the bands from 2438 irreducible k-points. The sums over the Fermi surface are at 300 K, without spin–orbit coupling. The plasma frequency is Drude's, unscreened. All electrons are taken to have one mean free path λ, which isn't calculated. Correlations that make electrons heavier are left out."], "caution": "The crystal's structure or ground state is in some doubt; see the notes after the results.", "values": {"plasma_frequency_eV": 2.82, "rms_fermi_velocity_1e5_m_per_s": 3.56, "resistivity_times_mean_free_path_1e-16_ohm_m2": 24.3, "lowest_plasma_frequency_eV": 2.47, "highest_plasma_frequency_eV": 3.18, "resistivity_times_mean_free_path_along_best_axis_1e-16_ohm_m2": 20.5, "resistivity_times_mean_free_path_along_worst_axis_1e-16_ohm_m2": 30.1}, "structure": {"cell": {"a": 20.526, "b": 4.26, "c": 13.252, "beta": 121.3}, "sites": [["Sr", "2a", 0, 0, 0], ["Sr", "4i", 0.3039, 0, 0.3029], ["Ca", "2c", 0, 0, 0.5], ["Ca", "4i", 0.1624, 0, 0.4055], ["Ca", "4i", 0.3174, 0, 0.9796], ["Ca", "4i", 0.5062, 0, 0.7417], ["Ag", "4i", 0.1314, 0, 0.818], ["Ag", "4i", 0.3585, 0, 0.7796]], "relaxed_in": "r²SCAN", "starting_structure": "a calculated one from the Alexandria database"}, "ground_state": {"method": "r²SCAN", "program": "dft", "energy_above_hull_meV_per_atom": 51, "magnetic_order": "none"}, "notes_on_the_results": {"notes": ["The plasma frequency is 3.18 eV at 5° from c, 2.76 along b and 2.47 at 5° from the normal to the bc plane, with a root mean square of 2.82. On their own k-mesh, these sums have 0.84 states per eV and atom at the Fermi level.", "The resistivity times λ is 20.5 × 10⁻¹⁶ Ω m² at 5° from c, 24.2 along b and 30.1 at 5° from the normal to the bc plane, with a harmonic mean of 24.3.", "The remaining notes are on the crystal's structure and ground state.", "The crystal's relaxation moved far from the starting structure."]}, "run_times": {"this_property": ["r²SCAN single point with band energies, 11 runs (14 atoms, 108 k-points): from 13 s (bands at 60 k-points) to 69 s (bands at 812 k-points) on 16 vCPUs (AMD EPYC), summing to 7.8 min.", "BoltzTraP2, band interpolation and Boltzmann transport, 5 runs (14 atoms): from 3 s (9 bands, 60 irreducible k-points) to 33 s (10 bands, 2,438 irreducible k-points) on 4 vCPUs (AMD EPYC), summing to 48 s.", "Together these used 2.1 vCPU-hours."]}}